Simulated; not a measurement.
{"formula": "Mg2ZnS3", "space_group": "Cc", "property": "point defect", "of": {"defect": "Al on Zn's site"}, "method": {"name": "r²SCAN supercell at one k-point, searched from several starting structures in PBEsol, corrected for its size, and set against HSE06's band edges", "program": "VASP 6.6.1, with our DFT code for the band edges and the permittivity, and pydefect 0.10.1 for the correction"}, "notes": ["Charges from +1 to −1 were calculated, in a supercell of 48 atoms whose images lie 10.4 Å apart. There, at one mean-value k-point, away from Γ, VASP relaxed twelve defect structures with PBEsol, and then, with r²SCAN, the best at each charge that the defect held. A relaxation stops, often at its first step in the second functional, once it is predicted to gain under 4 meV more in the first or 8 meV in the second, and that gain is counted. One that runs out of steps may have up to 50 meV left. The size correction (after Kumagai and Oba) uses a static permittivity of 7.0.", "The remaining notes are on the crystal's structure and ground state.", "The gap in r²SCAN is typically 20 to 30% too narrow, by our tests."], "caution": "Some of these results are doubtful; see the notes after them.", "structure": {"cell": {"a": 6.821, "b": 11.833, "c": 6.811, "beta": 109.32}, "sites": [["Mg", "4a", 0, 0.0836, 0], ["Mg", "4a", 0.001, 0.2529, 0.5003], ["Zn", "4a", 0.0017, 0.4187, 0.0016], ["S", "4a", 0.3662, 0.4156, 0.1202], ["S", "4a", 0.3795, 0.2439, 0.6211], ["S", "4a", 0.3816, 0.0777, 0.1346]], "relaxed_in": "r²SCAN", "starting_structure": "a calculated one from the Alexandria database"}, "values": {"host_band_gap_eV": 4.1, "stable_charges": [1, 0], "further_charges_may_be_stable": true, "transition_levels": [{"charges": "+1/0", "above_valence_band_eV": null, "below_conduction_band_eV": null}], "formation_energy_with_fermi_level_at_valence_band_top_eV": {"+1": -2.56, "0": null, "-1": 5.4}, "formation_energy_with_fermi_level_in_mid_gap_eV": -0.51, "growth_for_these_energies": {"favours_the_defect": "most", "chemical_potentials_from_elements_at_0_K_eV": {"Al": -0.28, "Zn": 0.0}, "in_equilibrium_with": ["the phases into which the crystal would decompose, in its place", "elemental Zn", "solid ZnS from the Materials Project", "solid ZnAl₂S₄ from the Materials Project"]}, "unpaired_electrons": {"+1": 0, "0": 1}}, "ground_state": {"method": "r²SCAN", "program": "our DFT code", "energy_above_hull_meV_per_atom": 31, "magnetic_order": "none"}, "notes_on_the_results": {"notes": ["Aligned by the mean electrostatic potential, HSE06's valence-band top lies 0.46 eV below r²SCAN's, and its conduction-band bottom 0.05 eV above r²SCAN's, whose gap is 3.59 eV with the supercell's settings. Unless it is said below, a deep level stays put while those edges move, so its depth changes by that edge's shift.", "It isn't known whether the defect can turn negative.", "At a charge of +1, it has 4 S at 2.27 Å, where Zn had 4 S at 2.35 Å. At a charge of 0 the defect has the localised electron. 29% of its orbital is on one Al, with 44% in all on three S nearby. The Al's 4 bonds to S, of 2.27 Å, lengthen by between 0.08 and 0.23 Å. The Al moves 0.41 Å relative to those neighbours.", "At a charge of −1 it or the atoms near it can rearrange, but the best such structure that was found misses being stable by 0.02 eV where it comes nearest: it has 3 S at 2.35 Å, where Zn had 4 S at 2.35 Å (of which 1 S is now 3.44 Å away), and lies 1.2 Å off the site.", "These energies put the crystal 31 meV per atom above its competing phases of other formulas, so it is taken as level with them, which narrows the chemical potentials' range or fixes them.", "The following capture's numbers are only for information, and aren't settled, since the energy of one of its two charges isn't. At a charge of 0 the defect can capture a hole from the valence-band top, which frees 3.85 eV. The atoms then move, by 3.9 amu^½ Å in mass-weighted distance, and give 1.29 eV to phonons, so the emission peaks at 2.56 eV. Of that relaxation, 0.19 eV is the correction for the cell's size, mostly for the ions' polarisation beyond it. The motion and its forces are only those within the cell. By the forces that set off that motion, the phonons' mean energy is 34 meV, and so the Huang–Rhys factor is 38. That makes the band 0.49 eV wide at half its height in the cold, and 0.65 eV at 300 K. The two states' parabolas cross 1.3 eV up, which is the classical barrier to capture without light. Any error in HSE06's gap passes into these energies.", "At a charge of 0 the electron is loosely trapped. In our tests such ones came out up to 1.1 eV deeper than in HSE06, so that charge's energy and levels aren't settled.", "These numbers aren't settled, and are only for information. With the Fermi level at the valence-band top, the formation energy came out at 1.29 eV at a charge of 0. A localised carrier's energy is from an orbital of the distorted cell without it, and moves with its band edge from r²SCAN to HSE06. Counted from the valence-band top, the runs put the level (+1/0) at 3.85 eV.", "With the Fermi level less than 2.56 eV above the valence-band top its energy is below zero, so it would form until it had pushed the Fermi level back.", "Only the nearest neighbours are listed, so longer bonds may be left out. HSE06 often makes so wide a gap too narrow, by a few tenths of an eV or, in the widest, by over 2 eV, so levels may lie further from one edge or both than is given, and one just inside the true gap may be missed. The edges' error also passes into the formation energies of charged states, and of those with a shallow or localised carrier."], "on_the_method": {"known_error": "Twenty donors' levels were 0.15 eV from measured ones on average, but the seven deeper than 0.1 eV were 0.4 off and the worst 1.4; formation energies were 0.5 eV off for Schottky and Frenkel pairs, nearly all in halides, and a like calculation of neutral oxygen vacancies was 0.8 eV off."}}, "run_times": {"this_property": ["Our DFT code, r²SCAN single point (12 atoms, 36 k-points): 10 s on 4 vCPUs (Intel Xeon Platinum 8488C).", "Our DFT code, HSE06 single point with band energies (12 atoms, 3×3×3 k-mesh, bands at 2 k-points): 57 s on 16 vCPUs (AMD EPYC).", "Our DFT code, r²SCAN single point with band energies (12 atoms, 80 k-points, bands at 4 k-points): 16 s on 4 vCPUs (Intel Xeon 6975P-C).", "Our DFT code, r²SCAN DFPT Γ-point phonons, permittivity and Born charges with their ground state (12 atoms, 36 k-points, further k-points of its own for the field's response): 44 s on 16 vCPUs (AMD EPYC).", "pydefect, finite-size charge corrections, 14 runs: 2 to 4 s each on 4 vCPUs (AMD EPYC), summing to 36 s.", "Its runs, timed or not, include those on the perfect crystal, and any on an element, but not those behind its hull of competing phases."]}}